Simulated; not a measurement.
{"formula": "Ba2YGaTe5", "space_group": "Cmc2_1", "property": "point defect", "of": {"defect": "N on Te's site", "site": ["Te", "4a", 0, 0.0439, 0.653]}, "method": {"name": "r²SCAN+rVV10 supercell at one k-point, searched from several starting structures in PBEsol, corrected for its size, and set against HSE06's band edges", "program": "VASP 6.6.1, with our DFT code for the band edges and the permittivity, and pydefect 0.10.1 for the correction", "known_error": "Twenty-four acceptors' levels were 0.26 eV from measured ones on average, and mostly too deep; formation energies were 0.5 eV off for Schottky and Frenkel pairs, nearly all in halides, and a like calculation of neutral oxygen vacancies was 0.8 eV off."}, "notes": ["Charges from +1 to −1 were calculated, in a supercell of 54 atoms whose images lie 12.1 Å apart. There, at one mean-value k-point, away from Γ, VASP relaxed ten defect structures with PBEsol, and then, with r²SCAN+rVV10, the best at each charge that the defect held. A relaxation stops, often at its first step in the second functional, once it is predicted to gain under 4 meV more in the first or 8 meV in the second, and that gain is counted. One that runs out of steps may have up to 50 meV left. The size correction (after Kumagai and Oba) uses a static permittivity of 13.4 to 14.4 by axis. Of three sites it is on the one that is lowest at a charge of −1, by 0.94 and 1.06 eV in PBEsol. Its other charges were started only there, and on another site its levels may differ. Of the five sites that Te has, only three were calculated.", "Only the nearest neighbours are listed, so longer bonds may be left out.", "The remaining notes are on the crystal's structure and ground state.", "Without spin–orbit coupling, a narrow gap in r²SCAN+rVV10 of a compound of Sb, Te, Hg or Tl can be too wide as well as too narrow.", "With spin–orbit coupling a gap in r²SCAN+rVV10 is usually too narrow, so it needn't be nearer the real one than the gap without."], "caution": "Some of these results are doubtful; see the notes after them.", "values": {"stable_charges": null, "transition_levels": null, "formation_energy_with_fermi_level_at_valence_band_top_eV": null, "formation_energy_with_fermi_level_in_mid_gap_eV": null}, "structure": {"cell": {"a": 4.467, "b": 20.16, "c": 14.149}, "sites": [["Ba", "4a", 0, 0.1215, 0], ["Ba", "4a", 0, 0.1268, 0.3612], ["Y", "4a", 0, 0.204, 0.6625], ["Ga", "4a", 0, 0.4405, 0.2609], ["Te", "4a", 0, 0.0439, 0.653], ["Te", "4a", 0, 0.2969, 0.0175], ["Te", "4a", 0, 0.3126, 0.3168], ["Te", "4a", 0, 0.3518, 0.6795], ["Te", "4a", 0, 0.4984, 0.9207]], "relaxed_in": "r²SCAN+rVV10", "starting_structure": "a measured one from the Crystallography Open Database"}, "ground_state": {"method": "r²SCAN+rVV10", "program": "our DFT code", "energy_above_hull_meV_per_atom": 0, "magnetic_order": "none"}, "notes_on_the_results": {"notes": ["The band edges are HSE06's, by our DFT code, 1.1 eV apart. Aligned by the mean electrostatic potential, HSE06's valence-band top lies 0.23 eV below r²SCAN+rVV10's, and its conduction-band bottom 0.17 eV above r²SCAN+rVV10's, whose gap is 0.68 eV with the supercell's settings. These values leave out spin–orbit coupling, which narrows the ground state's gap by 0.23 eV. Unless it is said below, a deep level stays put while those edges move, so its depth changes by that edge's shift.", "The defect's levels aren't settled, since at a charge of +1 the whole cell rearranged. Started from the same rearrangement, the perfect supercell gains nothing that matters in PBEsol, so the rearrangement is the defect's own, and reaches too far for this cell.", "The study goes on without counting those runs of the defect, so none of the numbers below is settled. That leaves no calculated state at a charge of +1, though one there may be stable. It may lie far lower, so any formation energy below may be far too high, and any charge beyond those that were calculated is a guess. As the Fermi level rises through the gap, the defect's charge goes from 0 to −1. (0/−1) is shallow: no deeper state of its hole was found, and a hydrogen-like model with a calculated band mass of 0.53 free-electron masses binds it by roughly 0.037 eV.", "At a charge of −1, it has 2 Ga at 1.89 Å and 1 Y at 2.25 Å, where Te had 2 Ga at 2.72 Å and 1 Y at 3.23 Å, and lies 1.4 Å off the site.", "Formation energy, not settled: 2.77 eV with the Fermi level in mid-gap (3.27 eV at the valence-band top and 2.23 eV at the conduction-band bottom), under the conditions of growth that favour the defect most, with chemical potentials, counted from the elements at 0 K, of −1.03 eV for N and −0.50 eV for Te, in equilibrium with N₂ gas at 1000 K and 1 bar, solid BaTe from the Materials Project, solid BaY₂Te₄ from the Materials Project and solid GaN from the Materials Project.", "At a charge of +1 at least one starting structure didn't settle, or rearranged the whole cell, and is left out.", "These further numbers aren't settled. A state at a charge of +1 isn't counted, since the whole cell rearranged. If it is counted, then by r²SCAN+rVV10's own states, at +1, 0 and −1, the uncounted state at a charge of +1 misses being stable by 0.80 eV."]}, "run_times": {"this_property": ["Our DFT code, r²SCAN single point (18 atoms, 20 k-points): 29 s on 4 vCPUs (AMD EPYC).", "Our DFT code, r²SCAN single point (18 atoms, 81 k-points): 22 s on 16 vCPUs (AMD EPYC).", "Our DFT code, r²SCAN single point with band energies, 2 runs (18 atoms, 40 k-points): 23 s (bands at 16 k-points) and 54 s (bands at 66 k-points) on 16 vCPUs (AMD EPYC).", "Our DFT code, r²SCAN single point with band energies (18 atoms, 40 k-points, bands at 4 k-points): 37 s on 4 vCPUs (AMD EPYC 9R45).", "Our DFT code, HSE06 single point with band energies (18 atoms, 24 k-points, bands at 1 k-point): 4.0 min on 32 vCPUs (AMD EPYC).", "Our DFT code, r²SCAN DFPT Γ-point phonons, permittivity and Born charges with their ground state (18 atoms, 81 k-points, further k-points of its own for the field's response): 16 s on one H100 GPU.", "pydefect, finite-size charge corrections, 10 runs: 2 to 3 s each on 4 vCPUs, summing to 25 s.", "Its runs, timed or not, include those on the perfect crystal, and any on an element, but not those behind its hull of competing phases."]}}